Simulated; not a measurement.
{"formula": "Ra2MgReO6", "space_group": "Fm-3m", "property": "relaxed structure and formation energy", "method": {"name": "r²SCAN", "program": "dft", "known_error": "On oxides and halides in our tests, it missed measured formation enthalpies by 0.07 eV per atom and volumes by 1% on average."}, "notes": ["A learned potential took the relaxation's first steps, and DFT finished it. No distortion of lower symmetry was looked for, except any that an order of spins or orbitals brings, so the crystal may be unstable against one.", "The values with spin–orbit coupling rest on a further run, with no atom moved and the spins started along c. All the others leave it out.", "The hull is built from a list of measured and predicted phases of these elements, in the same method. Most of those were relaxed by a learned potential and then loosely by DFT, which in a few left the potential's cell as it was.", "In our tests the cohesive energies of 22 transition metals missed by 0.4 eV per atom on average, and a compound carries its elements' errors in proportion.", "The states at the Fermi level are averaged over about 0.1 eV.", "The formation energy is relative to bcc Ra, hcp Mg, hcp Re and O₂ molecules.", "Our list of phases has no other structure of this formula, so none was compared.", "Nearly all the compounds of Ra from which the hull is built are copies of like elements' compounds, so a missing competing phase is likelier than usual.", "Radium has no stable isotope, so this crystal is radioactive.", "Without a U, r²SCAN can turn an insulating oxide or halide with moments into a metal.", "The magnetic orders were compared without spin–orbit coupling, which is strong on Re, and can change which is lowest.", "r²SCAN can give a metal moments that are too large, or that the real one lacks, and can choose the wrong order."], "caution": "Some of these results are doubtful; see the notes after them.", "structure": {"cell": {"a": 8.213}, "sites": [["Ra", "8c", 0.25, 0.25, 0.25], ["Mg", "4a", 0, 0, 0], ["Re", "4b", 0.5, 0.5, 0.5], ["O", "24e", 0.264, 0, 0]], "relaxed_in": "r²SCAN", "before_relaxation": {"source": "a guess, made by putting other elements into another crystal's structure, with its cell estimated from like compounds, by learned potentials and a fit to DFT's volumes", "space_group": "Fm-3m", "cell": {"a": 8.143}, "sites": [["Ra", "8c", 0.25, 0.25, 0.25], ["Mg", "4a", 0, 0, 0], ["Re", "4b", 0.5, 0.5, 0.5], ["O", "24e", 0.2599, 0, 0]]}}, "values": {"formation_energy_eV_per_atom": -2.606, "energy_above_hull_meV_per_atom": 0, "cohesive_energy_eV_per_atom": 5.53, "band_gap_eV": 0.0, "states_at_fermi_level_per_eV_per_atom": 0.37, "unenhanced_sommerfeld_coefficient_mJ_per_K2_per_mol_of_atoms": 0.87, "density_g_per_cm3": 9.09, "volume_Å3_per_atom": 13.85, "magnetic_order": "ferromagnetic", "kind_of_order_is_decided_in_this_method": true, "net_moment_μB_per_formula_unit": 1.0, "formation_energy_with_spin_orbit_eV_per_atom": -2.603, "band_gap_with_spin_orbit_eV": 0.0, "states_at_fermi_level_with_spin_orbit_per_eV_per_atom": 0.31, "dimensions_of_bonding": 3, "is_polar": false, "nearest_neighbours_Å": {"Re–O": 1.94, "Mg–O": 2.17, "Ra–O": 2.91}, "neighbours": {"Ra": "12 O at 2.91 Å [RaO₁₂ cuboctahedron]", "Mg": "6 O at 2.17 Å [MgO₆ octahedron]", "Re": "6 O at 1.94 Å [ReO₆ octahedron]", "O": "1 Re at 1.94 Å, 1 Mg at 2.17 Å and 4 Ra at 2.91 Å"}, "shortest_distances_of_other_pairs_Å": {"Ra–Mg": 3.56, "Ra–Re": 3.56}, "lowest_mixture_of_other_formulas": [{"formula": "Ra2ReO5", "space_group": "Pnma", "share_of_atoms": 0.8, "formation_energy_eV_per_atom": -2.497, "structure_is_by_analogy": true}, {"formula": "MgO", "space_group": "Fm-3m", "share_of_atoms": 0.2, "formation_energy_eV_per_atom": -2.973, "structure_is_from": "the Materials Project"}], "energy_above_that_mixture_meV_per_atom": -14}, "notes_on_the_results": {"notes": ["Through its 12 O, Ra shares faces with 6 Ra, 4 Mg and 4 Re, and corners with 12 Ra. Through its 6 O, Mg shares faces with 8 Ra, and corners with 6 Re. Through its 6 O, Re shares faces with 8 Ra, and corners with 6 Mg.", "The relaxed crystal is itself among the listed phases, one built by analogy with a form of Ba₂MgReO₆.", "The Re ions lie on a symmetry axis and, by a rough count from the net moment, may have their d level partly filled. Uniform strains that split it led to no clearly lower state, but no run started from a Jahn–Teller distortion that alternates from ion to ion. So r²SCAN could have missed a gap that needs such a distortion, or an order of the orbitals or charges."]}, "run_times": {"relaxation_and_ground_state": ["The learned potential PET-MAD, first guess at the structure, which DFT may not use (10 atoms): 9 s on 4 vCPUs (AMD EPYC).", "r²SCAN single point, 13 runs: from 7 s (10 atoms, 6×6×6 k-mesh, light settings) to 98 s (20 atoms, 108 k-points, spin-polarised, light settings) on 4 vCPUs (Intel Xeon), summing to 7.0 min.", "r²SCAN single point, 3 runs (spin-polarised): from 17 s (40 atoms, 64 k-points, light settings) to 1.9 min (40 atoms, 256 k-points) on 16 vCPUs, summing to 2.5 min.", "r²SCAN relaxation, 3 runs (spin-polarised): from 30 s (10 atoms, 7×7×7 k-mesh, 6 steps) to 3.8 min (40 atoms, 100 k-points, 5 steps) on 16 vCPUs, summing to 5.0 min.", "r²SCAN single point with band energies (10 atoms, 1,024 k-points, bands at 72 k-points, spin-polarised): 23 s on 16 vCPUs (Intel Xeon).", "r²SCAN single point with band energies (10 atoms, 1,024 k-points, bands at 5 k-points, spin-polarised): 44 s on 4 vCPUs (Intel Xeon).", "r²SCAN single point with density of states (10 atoms, 5×5×5 k-mesh, 10×10×10 k-mesh for the density of states, spin-polarised): 20 s on 4 vCPUs (Intel Xeon).", "r²SCAN+SOC single point with density of states (10 atoms, 5×5×5 k-mesh, 10×10×10 k-mesh for the density of states): 87 s on 16 vCPUs (Intel Xeon).", "Together these used 3.0 vCPU-hours."]}}